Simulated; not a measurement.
{"material": "amorphous Tm₀.₈Al₀.₂O₁.₀₉N₀.₂₇ on GaN", "family": "amorphous insulators on GaN and silicon carbide", "design": {"channel": "GaN", "host": "Tm", "guest": "Al", "share": 0.2, "nitrogen": 0.2}, "what": "one periodic stack of amorphous Tm₀.₈Al₀.₂O₁.₀₉N₀.₂₇ and GaN(0001), with two interfaces", "formula": "Al9Ga120Tm37H18N134O57", "method": "Quenched from the melt with the learned potential PET-MAD, and partly relaxed in r²SCAN (our DFT code) with the channel's inner planes held. The barriers use this stack's line-up, HSE06 edges for the channel, and dielectric-dependent PBE0 edges for the vibrating glass. The channel is two mirrored halves, whose backs are capped with hydrogen and face each other across a gap.", "check_against_measurements": {"summary": "Barriers for holes were compared with 18 photoemission values from three groups, mostly of simple oxides on GaN. A change of insulator within one group's values was 0.63 eV off, against 1.03 eV for predicting no change, but among the metal oxides alone it was hardly better than predicting no change. Barriers for electrons failed the same check (1.6 eV off, no better than no change), and oxynitrides, the interface's own dipole and the other properties are unchecked.", "properties": {"barrier for holes": {"bar": "missed, with an error in a change of 0.63 eV, where 0.5 was allowed and predicting no change gives 1.03", "least_change_taken_as_resolved": "0.65 eV"}}, "failed": {"barrier for electrons": "an error in a change of 1.63 eV, against a bar of 0.50 and 1.60 for predicting no change"}}, "known_limit": "Against 12 measured cases on GaN and SiC, ten of this method's conduction edges were within about 0.8 eV, as often high as low. MgO's was about 3 eV too low, and that of an oxide of Al and Ti 1.5 eV too high. So a change in the barrier for electrons between insulators was no better than predicting none. Where our DFT code holds a lanthanide's 4f shell in the core, it uses pslibrary's PAW files with an added f projector. That projector was set by agreement with VASP, so a repeat in VASP isn't wholly independent.", "caveats": ["The learned potential treated Tm as Lu. DFT has Tm with its 4f shell in the core, so the edges leave out any 4f levels.", "By our own rule, a cell is partly crystallised if its cations' strongest Bragg peak is over half a perfect crystal's. Glassy ones have 0.15 to 0.4 of it, and some lie between.", "The hybrid's gaps of these glasses can miss those of real films by about 2 eV either way. Silica's is 9.9 eV against a measured 8.9 (Afanas'ev and Stesmans, 2000), and MgO's barriers on GaN are 2.3 eV for holes and 0.1 for electrons, against a measured 1.2 and 2.8 (Supardan and colleagues, 2019)."], "quench_ps": 13.8, "partly_crystallised": false, "strongest_bragg_peak_of_the_cations": 0.216, "barriers_ev": {"electrons": 1.323, "holes": -0.191}, "r2scan_gap_at_one_k_point_ev": 1.118, "largest_force_left_ev_angstrom": 0.131, "structure_from_learned_potential": {"lattice_angstrom": [[9.567, 5.524, 0.0], [-9.567, 5.524, 0.0], [0.0, 0.0, 45.565]], "sites_fractional": [["Ga", 0.999, 0.4984, 0.6137], ["Ga", 0.1726, 0.8569, 0.6163], ["Ga", 0.0003, 0.0003, 0.6064], ["Ga", 0.1782, 0.3387, 0.6153], ["Ga", 0.3228, 0.6654, 0.6126], ["Ga", 0.326, 0.1507, 0.6176], ["Ga", 0.508, 0.5108, 0.6166], ["Ga", 0.6715, 0.837, 0.6117], ["Ga", 0.5038, 0.9955, 0.6197], ["Ga", 0.6685, 0.3304, 0.6221], ["Ga", 0.839, 0.6652, 0.6123], ["Ga", 0.8528, 0.1724, 0.6178], ["N", 0.1602, 0.6773, 0.6019], ["N", 0.3482, 0.0029, 0.6005], ["N", 0.17, 0.1683, 0.601], ["N", 0.3395, 0.5052, 0.6009], ["N", 0.4988, 0.831, 0.602], ["N", 0.4954, 0.3306, 0.606], ["N", 0.6731, 0.6697, 0.6003], ["N", 0.8358, 0.0033, 0.5991], ["N", 0.6746, 0.1633, 0.6059], ["N", 0.8287, 0.4931, 0.6011], ["N", 0.0029, 0.8356, 0.5992], ["N", 0.0112, 0.3364, 0.6007], ["Ga", 0.165, 0.6682, 0.5587], ["Ga", 0.3359, 0.0003, 0.5585], ["Ga", 0.1698, 0.1694, 0.5576], ["Ga", 0.3346, 0.5005, 0.5584], ["Ga", 0.499, 0.8342, 0.5587], ["Ga", 0.5002, 0.3327, 0.5608], ["Ga", 0.6667, 0.6662, 0.5578], ["Ga", 0.8322, 0.0012, 0.5567], ["Ga", 0.6673, 0.1663, 0.5611], ["Ga", 0.8317, 0.4973, 0.5587], ["Ga", 0.0008, 0.8318, 0.5567], ["Ga", 0.001, 0.3329, 0.5585], ["N", 0.0, 0.5, 0.5447], ["N", 0.1667, 0.8333, 0.5447], ["N", 0.0, 0.0, 0.5447], ["N", 0.1667, 0.3333, 0.5447], ["N", 0.3333, 0.6667, 0.5447], ["N", 0.3333, 0.1667, 0.5447], ["N", 0.5, 0.5, 0.5447], ["N", 0.6667, 0.8333, 0.5447], ["N", 0.5, 0.0, 0.5447], ["N", 0.6667, 0.3333, 0.5447], ["N", 0.8333, 0.6667, 0.5447], ["N", 0.8333, 0.1667, 0.5447], ["Ga", 0.0, 0.5, 0.5018], ["Ga", 0.1667, 0.8333, 0.5018], ["Ga", 0.0, 0.0, 0.5018], ["Ga", 0.1667, 0.3333, 0.5018], ["Ga", 0.3333, 0.6667, 0.5018], ["Ga", 0.3333, 0.1667, 0.5018], ["Ga", 0.5, 0.5, 0.5018], ["Ga", 0.6667, 0.8333, 0.5018], ["Ga", 0.5, 0.0, 0.5018], ["Ga", 0.6667, 0.3333, 0.5018], ["Ga", 0.8333, 0.6667, 0.5018], ["Ga", 0.8333, 0.1667, 0.5018], ["N", 0.1667, 0.6667, 0.4877], ["N", 0.3333, 1.0, 0.4877], ["N", 0.1667, 0.1667, 0.4877], ["N", 0.3333, 0.5, 0.4877], ["N", 0.5, 0.8333, 0.4877], ["N", 0.5, 0.3333, 0.4877], ["N", 0.6667, 0.6667, 0.4877], ["N", 0.8333, 1.0, 0.4877], ["N", 0.6667, 0.1667, 0.4877], ["N", 0.8333, 0.5, 0.4877], ["N", 0.0, 0.8333, 0.4877], ["N", 1.0, 0.3333, 0.4877], ["Ga", 0.1667, 0.6667, 0.4448], ["Ga", 0.3333, 1.0, 0.4448], ["Ga", 0.1667, 0.1667, 0.4448], ["Ga", 0.3333, 0.5, 0.4448], ["Ga", 0.5, 0.8333, 0.4448], ["Ga", 0.5, 0.3333, 0.4448], ["Ga", 0.6667, 0.6667, 0.4448], ["Ga", 0.8333, 1.0, 0.4448], ["Ga", 0.6667, 0.1667, 0.4448], ["Ga", 0.8333, 0.5, 0.4448], ["Ga", 0.0, 0.8333, 0.4448], ["Ga", 1.0, 0.3333, 0.4448], ["N", 0.0, 0.5, 0.4307], ["N", 0.1667, 0.8333, 0.4307], ["N", 0.0, 0.0, 0.4307], ["N", 0.1667, 0.3333, 0.4307], ["N", 0.3333, 0.6667, 0.4307], ["N", 0.3333, 0.1667, 0.4307], ["N", 0.5, 0.5, 0.4307], ["N", 0.6667, 0.8333, 0.4307], ["N", 0.5, 0.0, 0.4307], ["N", 0.6667, 0.3333, 0.4307], ["N", 0.8333, 0.6667, 0.4307], ["N", 0.8333, 0.1667, 0.4307], ["Ga", 0.0, 0.5, 0.3878], ["Ga", 0.1667, 0.8333, 0.3878], ["Ga", 0.0, 0.0, 0.3878], ["Ga", 0.1667, 0.3333, 0.3878], ["Ga", 0.3333, 0.6667, 0.3878], ["Ga", 0.3333, 0.1667, 0.3878], ["Ga", 0.5, 0.5, 0.3878], ["Ga", 0.6667, 0.8333, 0.3878], ["Ga", 0.5, 0.0, 0.3878], ["Ga", 0.6667, 0.3333, 0.3878], ["Ga", 0.8333, 0.6667, 0.3878], ["Ga", 0.8333, 0.1667, 0.3878], ["N", 0.1667, 0.6667, 0.3737], ["N", 0.3333, 1.0, 0.3737], ["N", 0.1667, 0.1667, 0.3737], ["N", 0.3333, 0.5, 0.3737], ["N", 0.5, 0.8333, 0.3737], ["N", 0.5, 0.3333, 0.3737], ["N", 0.6667, 0.6667, 0.3737], ["N", 0.8333, 1.0, 0.3737], ["N", 0.6667, 0.1667, 0.3737], ["N", 0.8333, 0.5, 0.3737], ["N", 0.0, 0.8333, 0.3737], ["N", 1.0, 0.3333, 0.3737], ["H", 0.3333, 1.0, 0.3513], ["H", 0.1667, 0.1667, 0.3513], ["H", 0.3333, 0.5, 0.3513], ["H", 0.5, 0.8333, 0.3513], ["H", 0.6667, 0.6667, 0.3513], ["H", 0.6667, 0.1667, 0.3513], ["H", 0.8333, 0.5, 0.3513], ["H", 0.0, 0.8333, 0.3513], ["H", 1.0, 0.3333, 0.3513], ["Ga", 0.9927, 0.4951, 0.9976], ["Ga", 0.1661, 0.8304, 0.9971], ["Ga", 0.0003, 0.9986, 0.001], ["Ga", 0.1651, 0.3344, 0.9954], ["Ga", 0.3262, 0.6641, 0.0007], ["Ga", 0.3291, 0.1692, 0.001], ["Ga", 0.4967, 0.5002, 0.0073], ["Ga", 0.6648, 0.8302, 0.0014], ["Ga", 0.4978, 0.007, 0.0019], ["Ga", 0.6639, 0.336, 0.0031], ["Ga", 0.8301, 0.6622, 0.0009], ["Ga", 0.8327, 0.1657, 0.0007], ["N", 0.1613, 0.664, 0.0139], ["N", 0.3269, 0.0001, 0.0141], ["N", 0.1638, 0.1691, 0.0139], ["N", 0.3295, 0.4996, 0.0138], ["N", 0.4967, 0.8338, 0.0133], ["N", 0.4959, 0.3335, 0.0158], ["N", 0.6649, 0.6651, 0.0155], ["N", 0.8307, 0.997, 0.014], ["N", 0.6675, 0.1695, 0.0149], ["N", 0.8314, 0.4998, 0.0152], ["N", 0.9991, 0.8302, 0.0134], ["N", 0.0002, 0.3329, 0.0136], ["Ga", 0.1649, 0.6664, 0.0565], ["Ga", 0.3313, 0.9992, 0.0569], ["Ga", 0.1662, 0.1678, 0.0566], ["Ga", 0.3302, 0.4992, 0.0575], ["Ga", 0.4992, 0.8332, 0.0569], ["Ga", 0.4994, 0.3319, 0.0587], ["Ga", 0.6682, 0.6677, 0.0584], ["Ga", 0.8337, 0.0003, 0.0571], ["Ga", 0.6675, 0.1668, 0.0576], ["Ga", 0.8346, 0.5005, 0.0574], ["Ga", 0.001, 0.8332, 0.0565], ["Ga", 0.0008, 0.3341, 0.0561], ["N", 0.0, 0.5, 0.071], ["N", 0.1667, 0.8333, 0.071], ["N", 0.0, 0.0, 0.071], ["N", 0.1667, 0.3333, 0.071], ["N", 0.3333, 0.6667, 0.071], ["N", 0.3333, 0.1667, 0.071], ["N", 0.5, 0.5, 0.071], ["N", 0.6667, 0.8333, 0.071], ["N", 0.5, 0.0, 0.071], ["N", 0.6667, 0.3333, 0.071], ["N", 0.8333, 0.6667, 0.071], ["N", 0.8333, 0.1667, 0.071], ["Ga", 0.0, 0.5, 0.114], ["Ga", 0.1667, 0.8333, 0.114], ["Ga", 0.0, 0.0, 0.114], ["Ga", 0.1667, 0.3333, 0.114], ["Ga", 0.3333, 0.6667, 0.114], ["Ga", 0.3333, 0.1667, 0.114], ["Ga", 0.5, 0.5, 0.114], ["Ga", 0.6667, 0.8333, 0.114], ["Ga", 0.5, 0.0, 0.114], ["Ga", 0.6667, 0.3333, 0.114], ["Ga", 0.8333, 0.6667, 0.114], ["Ga", 0.8333, 0.1667, 0.114], ["N", 0.1667, 0.6667, 0.128], ["N", 0.3333, 1.0, 0.128], ["N", 0.1667, 0.1667, 0.128], ["N", 0.3333, 0.5, 0.128], ["N", 0.5, 0.8333, 0.128], ["N", 0.5, 0.3333, 0.128], ["N", 0.6667, 0.6667, 0.128], ["N", 0.8333, 1.0, 0.128], ["N", 0.6667, 0.1667, 0.128], ["N", 0.8333, 0.5, 0.128], ["N", 0.0, 0.8333, 0.128], ["N", 1.0, 0.3333, 0.128], ["Ga", 0.1667, 0.6667, 0.171], ["Ga", 0.3333, 1.0, 0.171], ["Ga", 0.1667, 0.1667, 0.171], ["Ga", 0.3333, 0.5, 0.171], ["Ga", 0.5, 0.8333, 0.171], ["Ga", 0.5, 0.3333, 0.171], ["Ga", 0.6667, 0.6667, 0.171], ["Ga", 0.8333, 1.0, 0.171], ["Ga", 0.6667, 0.1667, 0.171], ["Ga", 0.8333, 0.5, 0.171], ["Ga", 0.0, 0.8333, 0.171], ["Ga", 1.0, 0.3333, 0.171], ["N", 0.0, 0.5, 0.185], ["N", 0.1667, 0.8333, 0.185], ["N", 0.0, 0.0, 0.185], ["N", 0.1667, 0.3333, 0.185], ["N", 0.3333, 0.6667, 0.185], ["N", 0.3333, 0.1667, 0.185], ["N", 0.5, 0.5, 0.185], ["N", 0.6667, 0.8333, 0.185], ["N", 0.5, 0.0, 0.185], ["N", 0.6667, 0.3333, 0.185], ["N", 0.8333, 0.6667, 0.185], ["N", 0.8333, 0.1667, 0.185], ["Ga", 0.0, 0.5, 0.228], ["Ga", 0.1667, 0.8333, 0.228], ["Ga", 0.0, 0.0, 0.228], ["Ga", 0.1667, 0.3333, 0.228], ["Ga", 0.3333, 0.6667, 0.228], ["Ga", 0.3333, 0.1667, 0.228], ["Ga", 0.5, 0.5, 0.228], ["Ga", 0.6667, 0.8333, 0.228], ["Ga", 0.5, 0.0, 0.228], ["Ga", 0.6667, 0.3333, 0.228], ["Ga", 0.8333, 0.6667, 0.228], ["Ga", 0.8333, 0.1667, 0.228], ["N", 0.1667, 0.6667, 0.242], ["N", 0.3333, 1.0, 0.242], ["N", 0.1667, 0.1667, 0.242], ["N", 0.3333, 0.5, 0.242], ["N", 0.5, 0.8333, 0.242], ["N", 0.5, 0.3333, 0.242], ["N", 0.6667, 0.6667, 0.242], ["N", 0.8333, 1.0, 0.242], ["N", 0.6667, 0.1667, 0.242], ["N", 0.8333, 0.5, 0.242], ["N", 0.0, 0.8333, 0.242], ["N", 1.0, 0.3333, 0.242], ["H", 0.3333, 1.0, 0.2644], ["H", 0.1667, 0.1667, 0.2644], ["H", 0.3333, 0.5, 0.2644], ["H", 0.5, 0.8333, 0.2644], ["H", 0.6667, 0.6667, 0.2644], ["H", 0.6667, 0.1667, 0.2644], ["H", 0.8333, 0.5, 0.2644], ["H", 0.0, 0.8333, 0.2644], ["H", 1.0, 0.3333, 0.2644], ["O", 0.4304, 0.9361, 0.9083], ["O", 0.7761, 0.5123, 0.8812], ["O", 0.8751, 0.6888, 0.6517], ["Tm", 0.7012, 0.3278, 0.8046], ["Al", 0.8375, 0.6934, 0.8819], ["Tm", 0.0048, 0.1613, 0.9383], ["N", 0.5566, 0.3385, 0.7769], ["O", 0.1811, 0.0959, 0.8435], ["Tm", 0.6007, 0.7879, 0.7551], ["O", 0.2888, 0.6456, 0.6523], ["O", 0.8997, 0.8012, 0.8498], ["N", 0.565, 0.5684, 0.8417], ["Al", 0.8569, 0.1586, 0.7542], ["Al", 0.1985, 0.1839, 0.8794], ["N", 0.5609, 0.2392, 0.8427], ["O", 0.8222, 0.5437, 0.8149], ["O", 0.9655, 0.8561, 0.7888], ["Tm", 0.1249, 0.8952, 0.8642], ["Tm", 0.3064, 0.7595, 0.8798], ["N", 0.1685, 0.8199, 0.9546], ["O", 0.6644, 0.9874, 0.8593], ["Tm", 0.8816, 0.1658, 0.8657], ["O", 0.4614, 0.7084, 0.9061], ["N", 0.2314, 0.1966, 0.7096], ["Tm", 0.7573, 0.7432, 0.6781], ["O", 0.9245, 0.9517, 0.6955], ["O", 0.5144, 0.2467, 0.9101], ["Al", 0.5088, 0.3327, 0.9431], ["Al", 0.1592, 0.2689, 0.7364], ["Tm", 0.9863, 0.8314, 0.739], ["O", 0.632, 0.8252, 0.708], ["O", 0.6861, 0.8665, 0.6518], ["O", 0.5427, 0.5771, 0.6566], ["Tm", 0.9823, 0.8207, 0.9374], ["N", 0.9783, 0.4977, 0.9566], ["O", 0.0066, 0.7372, 0.897], ["Tm", 0.559, 0.397, 0.8708], ["Tm", 0.3001, 0.9498, 0.687], ["Tm", 0.1457, 0.4796, 0.6794], ["N", 0.6393, 0.6353, 0.7712], ["O", 0.4965, 0.0191, 0.962], ["O", 0.0056, 0.9972, 0.9602], ["Tm", 0.3604, 0.9052, 0.7568], ["Tm", 0.3898, 0.2139, 0.7446], ["Al", 0.1431, 0.6399, 0.9444], ["N", 0.3325, 0.3721, 0.8814], ["O", 0.3446, 0.9532, 0.8563], ["O", 0.9382, 0.6419, 0.7598], ["O", 0.8055, 0.6704, 0.9608], ["Tm", 0.4133, 0.3985, 0.6851], ["N", 0.6749, 0.3347, 0.6626], ["O", 0.0359, 0.1667, 0.8918], ["O", 0.4701, 0.9479, 0.6618], ["Tm", 0.4945, 0.8449, 0.9428], ["Tm", 0.878, 0.5307, 0.6789], ["O", 0.7894, 0.2484, 0.8962], ["O", 0.9602, 0.3677, 0.8461], ["Tm", 0.0439, 0.3484, 0.8061], ["O", 0.3109, 0.6608, 0.9588], ["O", 0.3664, 0.7, 0.7542], ["O", 0.3311, 0.3971, 0.753], ["O", 0.1898, 0.877, 0.7287], ["Tm", 0.3317, 0.0259, 0.935], ["Tm", 0.3179, 0.671, 0.8071], ["O", 0.8489, 0.2795, 0.7789], ["Tm", 0.0088, 0.5085, 0.7418], ["Tm", 0.0351, 0.6897, 0.8026], ["Tm", 0.5619, 0.1105, 0.8791], ["Tm", 0.1028, 0.1132, 0.6714], ["O", 0.258, 0.1031, 0.7814], ["O", 0.1605, 0.5886, 0.907], ["O", 0.8133, 0.4185, 0.7213], ["O", 0.5449, 0.3717, 0.7148], ["Tm", 0.4821, 0.7466, 0.6726], ["Tm", 0.6744, 0.0101, 0.8085], ["Tm", 0.7067, 0.5119, 0.7457], ["O", 0.2243, 0.336, 0.6555], ["O", 0.8224, 0.6707, 0.7122], ["O", 0.6374, 0.7916, 0.9614], ["Tm", 0.6065, 0.7652, 0.8712], ["O", 0.1891, 0.0386, 0.9016], ["N", 0.208, 0.0062, 0.65], ["O", 0.3597, 0.1996, 0.9609], ["O", 0.0833, 0.6149, 0.7008], ["O", 0.5166, 0.4984, 0.9411], ["O", 0.3798, 0.562, 0.7019], ["O", 0.527, 0.0568, 0.7888], ["O", 0.1024, 0.5498, 0.7878], ["Tm", 0.9722, 0.5172, 0.8769], ["O", 0.9803, 0.4517, 0.6524], ["O", 0.6519, 0.3501, 0.9629], ["N", 0.1772, 0.34, 0.9545], ["O", 0.0284, 0.1745, 0.7632], ["O", 0.7538, 0.9885, 0.7675], ["Al", 0.3029, 0.5323, 0.7369], ["O", 0.2589, 0.8407, 0.797], ["Tm", 0.3804, 0.0785, 0.8168], ["Tm", 0.7585, 0.6928, 0.8126], ["Al", 0.669, 0.6735, 0.9403], ["Tm", 0.4626, 0.458, 0.7925], ["O", 0.449, 0.073, 0.7214], ["Tm", 0.647, 0.2401, 0.7036], ["Tm", 0.7983, 0.3169, 0.9402], ["O", 0.1167, 0.6872, 0.849], ["O", 0.9155, 0.1181, 0.8215], ["O", 0.7891, 0.1593, 0.7192], ["O", 0.3803, 0.6638, 0.8524], ["O", 0.9285, 0.1501, 0.6535], ["O", 0.8323, 0.1633, 0.9596], ["Al", 0.3654, 0.4916, 0.8496], ["Tm", 0.0658, 0.065, 0.8017], ["N", 0.75, 0.7553, 0.9055], ["Tm", 0.316, 0.4867, 0.9233], ["Tm", 0.7843, 0.0263, 0.6866], ["N", 0.2711, 0.4436, 0.8143], ["O", 0.5437, 0.8004, 0.8027], ["N", 0.1213, 0.4058, 0.7265]]}, "structure_after_r2scan": {"lattice_angstrom": [[9.567, 5.524, 0.0], [-9.567, 5.524, 0.0], [0.0, 0.0, 45.565]], "sites_fractional": [["Ga", 0.9993, 0.4958, 0.6132], ["Ga", 0.1713, 0.8529, 0.6169], ["Ga", 0.0005, 0.9975, 0.6074], ["Ga", 0.1793, 0.3357, 0.6149], ["Ga", 0.3238, 0.6619, 0.6114], ["Ga", 0.3242, 0.1453, 0.6185], ["Ga", 0.508, 0.5088, 0.6167], ["Ga", 0.6721, 0.836, 0.6119], ["Ga", 0.5004, 0.9908, 0.6203], ["Ga", 0.6668, 0.3265, 0.6221], ["Ga", 0.838, 0.664, 0.6119], ["Ga", 0.8531, 0.1702, 0.618], ["N", 0.1604, 0.6747, 0.6016], ["N", 0.3467, 0.9997, 0.6007], ["N", 0.1705, 0.1645, 0.6011], ["N", 0.3403, 0.5014, 0.6002], ["N", 0.4992, 0.8293, 0.6017], ["N", 0.4949, 0.3279, 0.606], ["N", 0.6724, 0.6684, 0.6001], ["N", 0.8369, 0.0019, 0.5992], ["N", 0.6736, 0.1598, 0.606], ["N", 0.8287, 0.4914, 0.6011], ["N", 0.0031, 0.8334, 0.599], ["N", 0.0117, 0.3338, 0.6006], ["Ga", 0.1648, 0.6684, 0.5588], ["Ga", 0.336, 0.0003, 0.5588], ["Ga", 0.1696, 0.1687, 0.558], ["Ga", 0.3348, 0.4998, 0.5582], ["Ga", 0.4995, 0.8345, 0.5588], ["Ga", 0.4997, 0.3322, 0.5612], ["Ga", 0.6665, 0.666, 0.5579], ["Ga", 0.8327, 0.0012, 0.5571], ["Ga", 0.6671, 0.1655, 0.5615], ["Ga", 0.8314, 0.4971, 0.5589], ["Ga", 0.0009, 0.8319, 0.5569], ["Ga", 0.001, 0.3326, 0.5585], ["N", 0.0, 0.5, 0.5447], ["N", 0.1667, 0.8333, 0.5447], ["N", 0.0, 0.0, 0.5447], ["N", 0.1667, 0.3333, 0.5447], ["N", 0.3333, 0.6667, 0.5447], ["N", 0.3333, 0.1667, 0.5447], ["N", 0.5, 0.5, 0.5447], ["N", 0.6667, 0.8333, 0.5447], ["N", 0.5, 0.0, 0.5447], ["N", 0.6667, 0.3333, 0.5447], ["N", 0.8333, 0.6667, 0.5447], ["N", 0.8333, 0.1667, 0.5447], ["Ga", 0.0, 0.5, 0.5018], ["Ga", 0.1667, 0.8333, 0.5018], ["Ga", 0.0, 0.0, 0.5018], ["Ga", 0.1667, 0.3333, 0.5018], ["Ga", 0.3333, 0.6667, 0.5018], ["Ga", 0.3333, 0.1667, 0.5018], ["Ga", 0.5, 0.5, 0.5018], ["Ga", 0.6667, 0.8333, 0.5018], ["Ga", 0.5, 0.0, 0.5018], ["Ga", 0.6667, 0.3333, 0.5018], ["Ga", 0.8333, 0.6667, 0.5018], ["Ga", 0.8333, 0.1667, 0.5018], ["N", 0.1667, 0.6667, 0.4877], ["N", 0.3333, 1.0, 0.4877], ["N", 0.1667, 0.1667, 0.4877], ["N", 0.3333, 0.5, 0.4877], ["N", 0.5, 0.8333, 0.4877], ["N", 0.5, 0.3333, 0.4877], ["N", 0.6667, 0.6667, 0.4877], ["N", 0.8333, 1.0, 0.4877], ["N", 0.6667, 0.1667, 0.4877], ["N", 0.8333, 0.5, 0.4877], ["N", 0.0, 0.8333, 0.4877], ["N", 1.0, 0.3333, 0.4877], ["Ga", 0.1667, 0.6667, 0.4448], ["Ga", 0.3333, 1.0, 0.4448], ["Ga", 0.1667, 0.1667, 0.4448], ["Ga", 0.3333, 0.5, 0.4448], ["Ga", 0.5, 0.8333, 0.4448], ["Ga", 0.5, 0.3333, 0.4448], ["Ga", 0.6667, 0.6667, 0.4448], ["Ga", 0.8333, 1.0, 0.4448], ["Ga", 0.6667, 0.1667, 0.4448], ["Ga", 0.8333, 0.5, 0.4448], ["Ga", 0.0, 0.8333, 0.4448], ["Ga", 1.0, 0.3333, 0.4448], ["N", 0.0, 0.5, 0.4307], ["N", 0.1667, 0.8333, 0.4307], ["N", 0.0, 0.0, 0.4307], ["N", 0.1667, 0.3333, 0.4307], ["N", 0.3333, 0.6667, 0.4307], ["N", 0.3333, 0.1667, 0.4307], ["N", 0.5, 0.5, 0.4307], ["N", 0.6667, 0.8333, 0.4307], ["N", 0.5, 0.0, 0.4307], ["N", 0.6667, 0.3333, 0.4307], ["N", 0.8333, 0.6667, 0.4307], ["N", 0.8333, 0.1667, 0.4307], ["Ga", 0.0, 0.5, 0.3878], ["Ga", 0.1667, 0.8333, 0.3878], ["Ga", 0.0, 0.0, 0.3878], ["Ga", 0.1667, 0.3333, 0.3878], ["Ga", 0.3333, 0.6667, 0.3878], ["Ga", 0.3333, 0.1667, 0.3878], ["Ga", 0.5, 0.5, 0.3878], ["Ga", 0.6667, 0.8333, 0.3878], ["Ga", 0.5, 0.0, 0.3878], ["Ga", 0.6667, 0.3333, 0.3878], ["Ga", 0.8333, 0.6667, 0.3878], ["Ga", 0.8333, 0.1667, 0.3878], ["N", 0.1667, 0.6667, 0.3737], ["N", 0.3333, 1.0, 0.3737], ["N", 0.1667, 0.1667, 0.3737], ["N", 0.3333, 0.5, 0.3737], ["N", 0.5, 0.8333, 0.3737], ["N", 0.5, 0.3333, 0.3737], ["N", 0.6667, 0.6667, 0.3737], ["N", 0.8333, 1.0, 0.3737], ["N", 0.6667, 0.1667, 0.3737], ["N", 0.8333, 0.5, 0.3737], ["N", 0.0, 0.8333, 0.3737], ["N", 1.0, 0.3333, 0.3737], ["H", 0.3333, 1.0, 0.3513], ["H", 0.1667, 0.1667, 0.3513], ["H", 0.3333, 0.5, 0.3513], ["H", 0.5, 0.8333, 0.3513], ["H", 0.6667, 0.6667, 0.3513], ["H", 0.6667, 0.1667, 0.3513], ["H", 0.8333, 0.5, 0.3513], ["H", 0.0, 0.8333, 0.3513], ["H", 1.0, 0.3333, 0.3513], ["Ga", 0.9899, 0.4945, 0.9978], ["Ga", 0.1647, 0.8297, 0.9974], ["Ga", 0.9981, 0.9991, 0.0014], ["Ga", 0.1623, 0.3338, 0.9955], ["Ga", 0.3236, 0.6626, 0.0009], ["Ga", 0.3273, 0.1689, 0.0017], ["Ga", 0.4953, 0.4999, 0.0022], ["Ga", 0.6633, 0.8305, 0.002], ["Ga", 0.4965, 0.0078, 0.0019], ["Ga", 0.6616, 0.3365, 0.0037], ["Ga", 0.828, 0.6624, 0.0017], ["Ga", 0.8304, 0.1661, 0.0008], ["N", 0.1595, 0.6634, 0.0141], ["N", 0.3255, 0.9998, 0.0144], ["N", 0.1618, 0.1687, 0.0143], ["N", 0.3297, 0.4993, 0.0133], ["N", 0.4944, 0.8338, 0.0133], ["N", 0.4938, 0.3353, 0.0157], ["N", 0.661, 0.6633, 0.0153], ["N", 0.8291, 0.9979, 0.0143], ["N", 0.6658, 0.17, 0.0152], ["N", 0.8298, 0.5001, 0.0157], ["N", 0.998, 0.8309, 0.0137], ["N", 0.9978, 0.3326, 0.0138], ["Ga", 0.1648, 0.6662, 0.0565], ["Ga", 0.3312, 0.9993, 0.0569], ["Ga", 0.166, 0.168, 0.0567], ["Ga", 0.3317, 0.499, 0.0567], ["Ga", 0.4987, 0.8332, 0.0568], ["Ga", 0.499, 0.3336, 0.0581], ["Ga", 0.6662, 0.666, 0.0578], ["Ga", 0.8334, 0.0004, 0.0572], ["Ga", 0.6674, 0.1671, 0.0576], ["Ga", 0.8345, 0.5005, 0.0576], ["Ga", 0.0009, 0.8332, 0.0566], ["Ga", 0.0008, 0.3341, 0.0561], ["N", 0.0, 0.5, 0.071], ["N", 0.1667, 0.8333, 0.071], ["N", 0.0, 0.0, 0.071], ["N", 0.1667, 0.3333, 0.071], ["N", 0.3333, 0.6667, 0.071], ["N", 0.3333, 0.1667, 0.071], ["N", 0.5, 0.5, 0.071], ["N", 0.6667, 0.8333, 0.071], ["N", 0.5, 0.0, 0.071], ["N", 0.6667, 0.3333, 0.071], ["N", 0.8333, 0.6667, 0.071], ["N", 0.8333, 0.1667, 0.071], ["Ga", 0.0, 0.5, 0.114], ["Ga", 0.1667, 0.8333, 0.114], ["Ga", 0.0, 0.0, 0.114], ["Ga", 0.1667, 0.3333, 0.114], ["Ga", 0.3333, 0.6667, 0.114], ["Ga", 0.3333, 0.1667, 0.114], ["Ga", 0.5, 0.5, 0.114], ["Ga", 0.6667, 0.8333, 0.114], ["Ga", 0.5, 0.0, 0.114], ["Ga", 0.6667, 0.3333, 0.114], ["Ga", 0.8333, 0.6667, 0.114], ["Ga", 0.8333, 0.1667, 0.114], ["N", 0.1667, 0.6667, 0.128], ["N", 0.3333, 1.0, 0.128], ["N", 0.1667, 0.1667, 0.128], ["N", 0.3333, 0.5, 0.128], ["N", 0.5, 0.8333, 0.128], ["N", 0.5, 0.3333, 0.128], ["N", 0.6667, 0.6667, 0.128], ["N", 0.8333, 1.0, 0.128], ["N", 0.6667, 0.1667, 0.128], ["N", 0.8333, 0.5, 0.128], ["N", 0.0, 0.8333, 0.128], ["N", 1.0, 0.3333, 0.128], ["Ga", 0.1667, 0.6667, 0.171], ["Ga", 0.3333, 1.0, 0.171], ["Ga", 0.1667, 0.1667, 0.171], ["Ga", 0.3333, 0.5, 0.171], ["Ga", 0.5, 0.8333, 0.171], ["Ga", 0.5, 0.3333, 0.171], ["Ga", 0.6667, 0.6667, 0.171], ["Ga", 0.8333, 1.0, 0.171], ["Ga", 0.6667, 0.1667, 0.171], ["Ga", 0.8333, 0.5, 0.171], ["Ga", 0.0, 0.8333, 0.171], ["Ga", 1.0, 0.3333, 0.171], ["N", 0.0, 0.5, 0.185], ["N", 0.1667, 0.8333, 0.185], ["N", 0.0, 0.0, 0.185], ["N", 0.1667, 0.3333, 0.185], ["N", 0.3333, 0.6667, 0.185], ["N", 0.3333, 0.1667, 0.185], ["N", 0.5, 0.5, 0.185], ["N", 0.6667, 0.8333, 0.185], ["N", 0.5, 0.0, 0.185], ["N", 0.6667, 0.3333, 0.185], ["N", 0.8333, 0.6667, 0.185], ["N", 0.8333, 0.1667, 0.185], ["Ga", 0.0, 0.5, 0.228], ["Ga", 0.1667, 0.8333, 0.228], ["Ga", 0.0, 0.0, 0.228], ["Ga", 0.1667, 0.3333, 0.228], ["Ga", 0.3333, 0.6667, 0.228], ["Ga", 0.3333, 0.1667, 0.228], ["Ga", 0.5, 0.5, 0.228], ["Ga", 0.6667, 0.8333, 0.228], ["Ga", 0.5, 0.0, 0.228], ["Ga", 0.6667, 0.3333, 0.228], ["Ga", 0.8333, 0.6667, 0.228], ["Ga", 0.8333, 0.1667, 0.228], ["N", 0.1667, 0.6667, 0.242], ["N", 0.3333, 1.0, 0.242], ["N", 0.1667, 0.1667, 0.242], ["N", 0.3333, 0.5, 0.242], ["N", 0.5, 0.8333, 0.242], ["N", 0.5, 0.3333, 0.242], ["N", 0.6667, 0.6667, 0.242], ["N", 0.8333, 1.0, 0.242], ["N", 0.6667, 0.1667, 0.242], ["N", 0.8333, 0.5, 0.242], ["N", 0.0, 0.8333, 0.242], ["N", 1.0, 0.3333, 0.242], ["H", 0.3333, 1.0, 0.2644], ["H", 0.1667, 0.1667, 0.2644], ["H", 0.3333, 0.5, 0.2644], ["H", 0.5, 0.8333, 0.2644], ["H", 0.6667, 0.6667, 0.2644], ["H", 0.6667, 0.1667, 0.2644], ["H", 0.8333, 0.5, 0.2644], ["H", 0.0, 0.8333, 0.2644], ["H", 1.0, 0.3333, 0.2644], ["O", 0.4292, 0.937, 0.9088], ["O", 0.7698, 0.5066, 0.8833], ["O", 0.8692, 0.6887, 0.6511], ["Tm", 0.6888, 0.3231, 0.8053], ["Al", 0.828, 0.6863, 0.8837], ["Tm", 0.9971, 0.1598, 0.9381], ["N", 0.5481, 0.3381, 0.7759], ["O", 0.1782, 0.0967, 0.8438], ["Tm", 0.5935, 0.7882, 0.7549], ["O", 0.2919, 0.6323, 0.6502], ["O", 0.8833, 0.7971, 0.8523], ["N", 0.5565, 0.567, 0.8415], ["Al", 0.846, 0.1543, 0.7552], ["Al", 0.1958, 0.1847, 0.8799], ["N", 0.5524, 0.2357, 0.8438], ["O", 0.8138, 0.5398, 0.8171], ["O", 0.9632, 0.8579, 0.7919], ["Tm", 0.1133, 0.8925, 0.8648], ["Tm", 0.3009, 0.7585, 0.8802], ["N", 0.1666, 0.8188, 0.955], ["O", 0.6599, 0.9879, 0.8588], ["Tm", 0.88, 0.1661, 0.865], ["O", 0.4549, 0.7071, 0.9065], ["N", 0.2207, 0.2082, 0.7103], ["Tm", 0.7551, 0.7427, 0.6792], ["O", 0.9221, 0.9519, 0.697], ["O", 0.512, 0.2502, 0.9117], ["Al", 0.5027, 0.3322, 0.9449], ["Al", 0.1506, 0.2844, 0.7363], ["Tm", 0.968, 0.8336, 0.7424], ["O", 0.6317, 0.8237, 0.7074], ["O", 0.6872, 0.8688, 0.6516], ["O", 0.5424, 0.5766, 0.6563], ["Tm", 0.9801, 0.8209, 0.9383], ["N", 0.9729, 0.4951, 0.957], ["O", 0.999, 0.7351, 0.8979], ["Tm", 0.5538, 0.3967, 0.871], ["Tm", 0.2646, 0.8958, 0.688], ["Tm", 0.1458, 0.4746, 0.6776], ["N", 0.6387, 0.6373, 0.7702], ["O", 0.4941, 0.021, 0.9622], ["O", 0.0002, 0.9976, 0.9608], ["Tm", 0.3537, 0.9117, 0.7593], ["Tm", 0.3771, 0.211, 0.7438], ["Al", 0.1374, 0.6374, 0.9449], ["N", 0.3292, 0.3738, 0.8824], ["O", 0.3352, 0.952, 0.858], ["O", 0.9201, 0.6391, 0.762], ["O", 0.8043, 0.6713, 0.9619], ["Tm", 0.4102, 0.4001, 0.6853], ["N", 0.6733, 0.3312, 0.6624], ["O", 0.0344, 0.1691, 0.8917], ["O", 0.4556, 0.9339, 0.6611], ["Tm", 0.4914, 0.8442, 0.9432], ["Tm", 0.8736, 0.5284, 0.677], ["O", 0.788, 0.2466, 0.8962], ["O", 0.9524, 0.366, 0.8453], ["Tm", 0.0345, 0.3504, 0.8043], ["O", 0.306, 0.6586, 0.9592], ["O", 0.3561, 0.7074, 0.7525], ["O", 0.3234, 0.4065, 0.753], ["O", 0.1607, 0.8436, 0.7335], ["Tm", 0.3296, 0.0273, 0.9347], ["Tm", 0.3109, 0.6714, 0.8075], ["O", 0.817, 0.2465, 0.7833], ["Tm", 0.0411, 0.5727, 0.7373], ["Tm", 0.027, 0.6867, 0.804], ["Tm", 0.5596, 0.1076, 0.8792], ["Tm", 0.1005, 0.1086, 0.6722], ["O", 0.2499, 0.0889, 0.7801], ["O", 0.1549, 0.5839, 0.9078], ["O", 0.8297, 0.428, 0.7195], ["O", 0.5403, 0.3672, 0.7142], ["Tm", 0.481, 0.7467, 0.6717], ["Tm", 0.675, 0.0147, 0.8079], ["Tm", 0.7047, 0.5082, 0.7455], ["O", 0.224, 0.3325, 0.6547], ["O", 0.829, 0.671, 0.7118], ["O", 0.6375, 0.795, 0.9621], ["Tm", 0.6009, 0.7612, 0.8713], ["O", 0.1816, 0.0378, 0.9022], ["N", 0.2008, 0.9925, 0.6506], ["O", 0.3545, 0.1965, 0.9617], ["O", 0.1165, 0.6567, 0.6924], ["O", 0.5075, 0.4989, 0.9499], ["O", 0.3786, 0.5649, 0.7015], ["O", 0.5201, 0.0587, 0.7901], ["O", 0.0956, 0.5537, 0.7859], ["Tm", 0.9646, 0.5117, 0.8769], ["O", 0.9779, 0.4476, 0.6518], ["O", 0.6482, 0.3525, 0.9639], ["N", 0.1712, 0.337, 0.9549], ["O", 0.0245, 0.1891, 0.7636], ["O", 0.7597, 0.981, 0.7676], ["Al", 0.3002, 0.5413, 0.7361], ["O", 0.2517, 0.839, 0.7996], ["Tm", 0.3695, 0.0732, 0.8183], ["Tm", 0.7532, 0.6916, 0.8132], ["Al", 0.6641, 0.671, 0.9427], ["Tm", 0.457, 0.4597, 0.7922], ["O", 0.4242, 0.0578, 0.7204], ["Tm", 0.6386, 0.2381, 0.7045], ["Tm", 0.7891, 0.3156, 0.9399], ["O", 0.1088, 0.6855, 0.8501], ["O", 0.9135, 0.1165, 0.8216], ["O", 0.7741, 0.1519, 0.7207], ["O", 0.3757, 0.6634, 0.8525], ["O", 0.9292, 0.1479, 0.6536], ["O", 0.8249, 0.1625, 0.96], ["Al", 0.3582, 0.4892, 0.8496], ["Tm", 0.0649, 0.0711, 0.8019], ["N", 0.7315, 0.7386, 0.9067], ["Tm", 0.3051, 0.4882, 0.9234], ["Tm", 0.7821, 0.0264, 0.6874], ["N", 0.2598, 0.4387, 0.815], ["O", 0.5322, 0.8033, 0.8007], ["N", 0.1164, 0.4257, 0.7261]]}, "definitions": "The barrier for holes is the channel's valence edge less the insulator's, and that for electrons is the insulator's conduction edge less the channel's. By our own rule, the glass's valence edge passes over one filled level for every 20 anions, which in oxides usually puts it 0.2 to 0.7 eV under the highest, and with nitrogen can put it further. Its conduction edge passes over up to as many empty levels that are spread over fewer than ten atoms.", "run_times": ["r²SCAN and HSE06 on the channel's crystal in our DFT code (4 atoms): 11 s on 16 vCPUs (Intel Xeon).", "melt, quench and vibrations of the glass with PET-MAD, 6 runs (104 atoms): 1,090 to 2,278 s each on 4 vCPUs (AMD EPYC, Intel Xeon).", "r²SCAN relaxation of the glass in our DFT code, 6 runs (104 atoms): 208 to 635 s each on 16 vCPUs (Intel Xeon).", "levels of the glass in our DFT code, once with HSE06 and twice with dielectric-dependent PBE0, 6 runs (104 atoms): 321 to 782 s each on 16 vCPUs (Intel Xeon).", "melt and quench of the insulator on the channel with PET-MAD, 10 runs (285 atoms): 879 to 3,126 s each on 16 vCPUs (AMD EPYC, Intel Xeon).", "r²SCAN relaxation of the stack in our DFT code, 10 runs (375 atoms): 431 to 1,145 s each on 16 vCPUs (Intel Xeon)."]}